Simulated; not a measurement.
{"formula": "Ca2MgPd2", "space_group": "Immm", "property": "optical response and colour of a metal", "method": {"name": "r²SCAN", "program": "dft", "known_error": "In our tests on 21 metals, its reflectance near 633 nm missed the measured one by 4 percentage points in the median, but by 19 to 28 in copper, TiN and AuAl₂, and in an earlier test by 38 in VN."}, "notes": ["The spectrum is that of independent particles, without local fields or spin–orbit coupling. The free electrons' damping isn't calculated, but taken as 0.1 eV. The transitions between bands are smeared by 0.1 eV, and their lifetimes, which would smooth peaks and dips, are left out.", "A reflectance is a flat surface's at normal incidence, and the colour is that of its mirror reflection in daylight. They and ε are means over polarisations. The film is free-standing and has that mean ε, and the sunlight is AM1.5G. The sphere is far smaller than the wavelength, and a value for a range is a mean over photon energy.", "The lowest plasmon is taken as the first energy at which ε₁ rises through zero with an ε₂ under 2, or under 5 if that zero is sharp. The strongest peak of energy loss can lie far higher."], "structure": {"cell": {"a": 4.309, "b": 5.91, "c": 8.891}, "sites": [["Ca", "4i", 0, 0, 0.3003], ["Mg", "2b", 0, 0.5, 0.5], ["Pd", "4g", 0, 0.2653, 0]], "relaxed_in": "r²SCAN", "starting_structure": "a calculated one from the Materials Project"}, "values": {"unscreened_plasma_energy_of_free_electrons_eV": 5.12, "least_unscreened_plasma_energy_over_polarisations_eV": 4.57, "polarisation_of_plasmon_and_onset": "along a", "lowest_plasmon_eV": 7.44, "interband_onset_eV": null, "reflectance_percent": {"450 nm": 48, "550 nm": 52, "633 nm": 65, "650 nm": 66}, "permittivity_at_633_nm": {"ε1": -7.4, "ε2": 8.6}, "interband_ε2": {"0.5 eV": 52, "0.75 eV": 35, "1 eV": 21, "1.25 eV": 14, "1.5 eV": 11, "2 eV": 7.9, "3 eV": 5.3, "5 eV": 3.7}, "plasmonic_quality_−ε1/ε2_at_633_nm": 0.86, "colour_CIELAB": {"L*": 79, "a*": 9, "b*": 7, "C*": 12}, "sunlight_absorbed_by_an_opaque_piece_percent": 35, "daylight_through_a_10_nm_film_percent": 47, "width_of_hyperbolic_range_eV": 0.0, "absorption_of_a_small_sphere_in_water_um2_per_um3": {"400 to 700 nm": 34, "700 to 1350 nm": 6.4}, "mean_interband_ε2_from_800_to_2500_nm": 25}, "ground_state": {"method": "r²SCAN", "program": "dft", "energy_above_hull_meV_per_atom": 0, "magnetic_order": "none"}, "notes_on_the_results": {"notes": ["The free electrons' plasma energy is 5.12 eV (5.5 along a, 5.2 along b and 4.6 along c). The plasmon is given for light polarised along a, where the crystal conducts best. That polarisation's ε₁ first rises through zero at 2.38 eV, but with an ε₂ of 5.6 that is too damped to count as a plasmon. The lowest zero that is sharp, or has little loss, is the plasmon at 7.44 eV. By axis, the lowest plasmons are: 7.44 eV (a zero at 2.38 eV is too damped) along a, 7.32 eV along b and none under 8 eV (a zero at 2.64 eV is too damped) along c.", "For light polarised along a, the ε₂ of the transitions between bands is already over 1 at 0.3 eV, the lowest energy that is looked at, so no onset is given. A clear window, in which it stays under 1 just above the plasmon, is looked for only where the plasmon lies under 5 eV.", "At 633 nm, by axis, ε is −8.5 + 4.0i along a, −8.4 + 12i along b and −5.3 + 10i along c. Depending on the polarisation, it reflects 77% along a, 63% along b and 56% along c, a contrast of 21 points.", "Between 0.5 and 5 eV, a small sphere of it in water absorbs with its most prominent peak at 2.20 eV, where its cross-section for each volume is 43 μm² per μm³ and ε is −3.5 + 3.2i for the polarisation that absorbs most. By 5 eV that cross-section has risen further, to 111. The sphere's plasmon needs ε₁ near −3.5 and a small ε₂.", "From 2.65 eV to 4.21 eV, ε₁ is negative for one polarisation and positive for another, and that is the widest of several such stretches. But to count as hyperbolic it has to be larger in size than ε₂ in both, and no such range is 0.05 eV wide. Within that stretch it comes nearest at 3.64 eV, where ε is −1.6 + 4.9i along a, −3.4 + 5.3i along b and 3.1 + 6.3i along c."]}, "run_times": {"this_property": ["r²SCAN single point with independent-particle optics (5 atoms, 576 k-points, 53 empty bands): 13 min on 4 vCPUs (Intel Xeon)."]}}